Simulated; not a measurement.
{"property": "formation energy and charge levels of a defect in a 2D semiconductor or insulator", "host": "monolayer BiOCl (matlockite type)", "formula": "BiOCl", "defect": "Sb on a site of Bi", "symbol": "Sb_Bi", "series": ["Atoms on a site of Bi, in monolayer BiOCl, with what is put in changing", "Monolayers with Sb on the site of a cation, with the host changing"], "method": "Plane-wave PAW DFT in our DFT code, on a free-standing monolayer that repeats only in its plane, with no symmetry and no vibrations. r²SCAN+rVV10 made 58 rough relaxations in a cell of 54 sites at one k-point, from different sites, remade bonds, random moves and net spins, and from the lowest neutral shapes among 120 relaxations in the learned potential PET-MAD and in another. r²SCAN+rVV10 relaxed the lowest few at each charge in the main cell of 150 sites at Γ, and HSE06, which has no dispersion here, relaxed the lowest few of those, and each charge's shape at the next. r²SCAN+rVV10 also tried HSE06's lowest. rev-vdW-DF2 relaxed only r²SCAN+rVV10's lowest, or failing that HSE06's. Each of these three functionals has its own lattice, which is held. Forces were brought under 0.025 eV/Å. The charges from −2 to +2 were tried. The screened hybrid is a single point on HSE06's structure. It is r²SCAN with a share of exact exchange that follows the sheet's calculated screening, from 16% at short range to 100% at long range. Spin–orbit coupling is only in the values that name it, which are single points with any moment along the normal. Each listed charge's lowest state in the main cell was tested by our DFT code's search for lower electronic states. A charged cell is corrected to a lone defect by our own form of the dielectric-slab correction (after Komsa and others, Phys. Rev. X 4, 031044), with r²SCAN+rVV10's static polarisabilities and the far atoms' potentials.", "lab_check_and_known_error": "This kind missed its lab check for levels, sites and ionisation energies, and passed it for the type of doping. The levels were measured by tunnelling in Mo and W dichalcogenides on substrates, while these sheets are free, and are themselves uncertain by 0.1 to 0.35 eV. With spin–orbit shifts added, HSE06's one-electron levels missed 21 measured depths by 0.30 eV on average (14% of the gap, against a mark of 10%), mostly by being shallower, and ordered 87% of clearly different pairs rightly. Its charge transition levels missed 12 by 0.29 eV (15%), the screened hybrid's by 0.27 (14%), and both ordered only 55% rightly. HSE06 had the measured type of doping in 24 of 26 cases, and the site, shape or spin in 10 of 14, some of them measured on thicker crystals, and two hosts' ionisation energies missed by 3% on average. Before doubtful measurements were set aside those were 25 of 29, 10 of 15 and, for three hosts, 6%. No formation energy was checked against a measurement. In r²SCAN+rVV10, and mostly in Mo and W dichalcogenides, a cell about twice as large moved formation energies and levels by 0.02 eV on average (under 1% of the mean energy or gap), though a shallow carrier's can move by 0.2. In that functional VASP repeated 49 formation energies to 0.02 eV on average (0.7% of their mean size), and 99 levels to under 0.01 eV (0.3% of the gap). In 59 cases from across this kind, a search with three times the starts found an HSE06 state that was over 0.1 eV lower (4% of a typical gap) at 10 of 195 charges, by up to 0.85 eV, though at none in a Mo or W dichalcogenide.", "definitions": "A defect counts as named while its guests stay near their sites and no other atom leaves its own by most of a bond. Other defects of the same atoms, such as swaps, weren't searched in full. Charge transition levels are thermodynamic, between the lowest shapes and spins found at each charge, and include the weakly screened energy of charging a sheet in vacuum. Of the band gaps, only the screened hybrid's and G₀W₀'s have that energy too, so a level just beyond another method's edge (a negative depth) can be inside a free sheet's gap. The screened hybrid's depths can be a few tenths of an eV too large, as its gap is mostly wider than G₀W₀'s and lacks spin–orbit coupling. A substrate or a dielectric would narrow the gap, and make donors and acceptors shallower. A carrier spreads over the cell if its mean weight on the outer half of the atoms is over 60% of that on all. A charge that is only such a carrier isn't counted, and a method that doesn't hold a charge has no value for its levels. A defect that is positive at mid-gap acts as a donor, and one that is negative as an acceptor, while a neutral one may still be a deep trap. There two charges are given where a level lies within 0.1 eV, and a neutral defect's spread carrier counts as given up. The screening length is 2π times the in-plane polarisability. One-electron levels are Kohn–Sham eigenvalues above that method's valence band, aligned by the far atoms with no charge correction. They're among the ten bands on either side of the last filled one, less those that spread over the cell. Without spin or spin–orbit coupling each holds two electrons. HSE06's solid reservoirs have r²SCAN+rVV10's cells, which are scaled to its own minimum unless they hold layers, chains or molecules. In a limit that is rich in one of the host's elements, the monolayer sets the other's, and no further compound is considered. A method in which the monolayer is unstable against its elements has no such limits. Heights count from the bent sheet, and nearest atoms are in Å from the defect's middle, with z along the normal. Moments are Hirshfeld's. A small v is a vacancy.", "notes": ["Sb_Bi(-2) is counted, in r²SCAN+rVV10 and the runs that start from it, with another shape. There: One Sb lies 0.18 Å outwards and 0.58 Å sideways from a site of Bi, with 2 O at 2.11 Å and 1 Bi at 2.96 Å. From it, that site's other neighbours are 2 O at 2.88 and 2.99 Å and 4 Cl at 3.05, 3.27, 3.43 and 3.66 Å. Of the host's atoms, these have drawn apart: Bi–Cl from 3.06 to 3.52 Å and Bi–O from 2.30 to 2.86 Å.", "At the charge -1, HSE06 didn't hold a further electron at the defect.", "In the screened hybrid the charge -2 is stable over less than 0.15 eV, which is within the method's error."], "host_values": {"lattice_constants_Å": {"HSE06": [3.855], "r²SCAN+rVV10": [3.851], "rev-vdW-DF2": [3.877]}, "bonds_in_HSE06_Å": {"Bi–O": [2.3], "Bi–Cl": [3.06]}, "band_gap_eV": {"HSE06": 3.77, "screened hybrid": 4.93, "r²SCAN+rVV10": 3.2, "rev-vdW-DF2": 2.75, "r²SCAN+rVV10 with spin–orbit coupling": 2.85, "G₀W₀ from r²SCAN, on HSE06's structure": 4.82}, "valence_band_from_the_vacuum_eV": {"HSE06": -8.18, "screened hybrid": -8.81, "r²SCAN+rVV10": -7.71, "rev-vdW-DF2": -7.66, "r²SCAN+rVV10 with spin–orbit coupling": -7.74}, "static_screening_length_in_r²SCAN+rVV10_Å": 226.0, "carriers_trapped_by_the_perfect_sheet": {"about": "In the same cells and methods, the sheet with no defect was searched for a pair of holes or of electrons that traps itself, from joined atoms and broken bonds, and in HSE06 for a single carrier, from a few distortions. A positive depth means that they are lower trapped than in the band, and a negative one that the state is metastable. No barrier to trapping was calculated, and none of this was checked against a measurement.", "states": [{"carriers": "two electrons", "structure_in_HSE06": "Of the host's atoms, these have drawn together: Bi–Bi from 3.86 to 3.00 Å. Of the host's atoms, these have drawn apart: Bi–O from 2.30 to 2.90 Å and Bi–O from 2.30 to 2.91 Å.", "transition": "(0/-2)", "below_the_conduction_band_eV": {"HSE06": -0.48, "screened hybrid": 0.02, "r²SCAN+rVV10": -0.71}}, {"carriers": "a hole", "structure_in_HSE06": "No bond is made or broken. The largest moment is 0.16 μB, on Bi.", "transition": "(+1/0)", "above_the_valence_band_eV": {"HSE06": -0.05, "screened hybrid": 0.51}}, {"carriers": "two holes", "structure_in_HSE06": "One O lies 1.30 Å sideways from a site of O, with 1 O at 1.45 Å and 2 Bi at 2.29 Å. From it, that site's other neighbours are 3 O at 3.00 (×2) and 3.87 Å and 2 Bi at 3.45 Å.", "transition": "(+2/0)", "above_the_valence_band_eV": {"HSE06": 0.07, "screened hybrid": 0.5, "r²SCAN+rVV10": -0.53}}]}, "formation_energy_eV_per_formula_unit": {"HSE06": -3.67, "r²SCAN+rVV10": -4.31, "rev-vdW-DF2": -4.11}}, "formation_energy_when_neutral_eV": {"from solid Sb (R-3m) and solid Bi (R-3m)": {"HSE06": 0.25, "r²SCAN+rVV10": 0.36, "rev-vdW-DF2": 0.27}}, "charge_with_the_Fermi_level_at_mid_gap": {"HSE06": "0", "screened hybrid": "0", "r²SCAN+rVV10": "0", "rev-vdW-DF2": "0"}, "charges_stable_within_the_gap": {"HSE06": [2, 0], "screened hybrid": [2, 0, -2]}, "charge_transition_levels": [{"transition": "(+2/+1)", "from_the_vacuum_eV": {"HSE06": -6.65, "screened hybrid": -6.79, "r²SCAN+rVV10": -6.88, "rev-vdW-DF2": -7.1, "r²SCAN+rVV10 with spin–orbit coupling": -6.84}, "above_the_valence_band_eV": {"HSE06": 1.53, "screened hybrid": 2.02, "r²SCAN+rVV10": 0.84, "rev-vdW-DF2": 0.56, "r²SCAN+rVV10 with spin–orbit coupling": 0.9}, "below_the_conduction_band_eV": {"HSE06": 2.24, "screened hybrid": 2.91, "r²SCAN+rVV10": 2.36, "rev-vdW-DF2": 2.2, "r²SCAN+rVV10 with spin–orbit coupling": 1.95}, "notes_on_the_results": {"caution": ["In HSE06 the charge +1 is never the lowest (negative U)."]}}, {"transition": "(+1/0)", "from_the_vacuum_eV": {"HSE06": -7.47, "screened hybrid": -7.48, "r²SCAN+rVV10": -7.32, "rev-vdW-DF2": -7.46, "r²SCAN+rVV10 with spin–orbit coupling": -7.34}, "above_the_valence_band_eV": {"HSE06": 0.7, "screened hybrid": 1.32, "r²SCAN+rVV10": 0.39, "rev-vdW-DF2": 0.2, "r²SCAN+rVV10 with spin–orbit coupling": 0.4}, "below_the_conduction_band_eV": {"HSE06": 3.07, "screened hybrid": 3.61, "r²SCAN+rVV10": 2.8, "rev-vdW-DF2": 2.55, "r²SCAN+rVV10 with spin–orbit coupling": 2.45}, "notes_on_the_results": {"caution": ["In HSE06 the charge +1 is never the lowest (negative U)."]}}, {"transition": "(0/-2)", "caution": "Some of these results are doubtful; see the notes after them.", "from_the_vacuum_eV": {"HSE06": -4.09, "screened hybrid": -4.02, "r²SCAN+rVV10": -3.89, "rev-vdW-DF2": -4.08, "r²SCAN+rVV10 with spin–orbit coupling": -4.16}, "above_the_valence_band_eV": {"HSE06": 4.09, "screened hybrid": 4.79, "r²SCAN+rVV10": 3.82, "rev-vdW-DF2": 3.58, "r²SCAN+rVV10 with spin–orbit coupling": 3.58}, "below_the_conduction_band_eV": {"HSE06": -0.32, "screened hybrid": 0.14, "r²SCAN+rVV10": -0.63, "rev-vdW-DF2": -0.83, "r²SCAN+rVV10 with spin–orbit coupling": -0.73}, "notes_on_the_results": {"caution": ["In HSE06 and the screened hybrid the perfect sheet's own level for trapped electrons is deeper than this one or within 0.2 eV of it, so in this step the defect holds them little better, if at all. At the charge -2, r²SCAN+rVV10 has another shape or spin than HSE06, and rev-vdW-DF2 starts from that. In the screened hybrid the two carriers come together (negative U), as no stable state was found at the charge -1."]}}, {"transition": "(+2/0)", "from_the_vacuum_eV": {"HSE06": -7.06, "screened hybrid": -7.13, "r²SCAN+rVV10": -7.1, "rev-vdW-DF2": -7.28, "r²SCAN+rVV10 with spin–orbit coupling": -7.09}, "above_the_valence_band_eV": {"HSE06": 1.12, "screened hybrid": 1.67, "r²SCAN+rVV10": 0.61, "rev-vdW-DF2": 0.38, "r²SCAN+rVV10 with spin–orbit coupling": 0.65}, "below_the_conduction_band_eV": {"HSE06": 2.65, "screened hybrid": 3.26, "r²SCAN+rVV10": 2.58, "rev-vdW-DF2": 2.37, "r²SCAN+rVV10 with spin–orbit coupling": 2.2}}], "agreement_of_the_methods": "HSE06, r²SCAN+rVV10 and rev-vdW-DF2 agree on the sign of the formation energy from the elements, and span 0.11 eV, or 31% of the largest. HSE06, screened hybrid, r²SCAN+rVV10 and rev-vdW-DF2 agree on its charge at mid-gap. From the vacuum, the 4 functionals' (+2/+1) levels span 0.45 eV, or 12% of HSE06's gap. From the vacuum, the 4 functionals' (+1/0) levels span 0.16 eV, or 4% of HSE06's gap. From the vacuum, the 4 functionals' (0/-2) levels span 0.20 eV, or 5% of HSE06's gap. From the vacuum, the 4 functionals' (+2/0) levels span 0.22 eV, or 6% of HSE06's gap.", "states": [{"charge": 2, "method": "HSE06", "net_spin_μB": 0, "structure": "One Sb lies 0.43 Å inwards from a site of Bi, with 4 O at 2.00 Å and 2 Cl at 2.44 and 2.46 Å. From it, that site's other neighbours are 2 Cl at 3.52 Å. Of the host's atoms, these have drawn apart: Bi–Cl from 3.06 to 4.11 Å and Bi–Cl from 3.06 to 4.15 Å.", "Bader_charges_e": ["Sb +2.81"], "one_electron_levels_in_the_gap_eV": {"HSE06": ["3.30: empty, 36% on Cl, 28% on O, 28% on Sb, 9% on Bi"], "r²SCAN+rVV10 with spin–orbit coupling": ["2.31 (×2): empty"]}, "charge_correction_eV": 2.14, "nearest_atoms": ["Sb 0.00 0.00 0.83", "O 0.04 1.83 0.01", "O -1.83 -0.04 0.01", "O 1.83 0.03 0.01", "O -0.03 -1.83 0.01", "Cl 1.14 -1.14 2.66", "Cl -1.17 1.17 2.65", "Cl 2.13 2.13 2.66", "Cl -2.13 -2.12 2.66", "Cl 0.00 -0.01 -2.64", "Bi -1.96 -1.96 -1.34", "Bi 1.96 1.96 -1.34", "Bi 1.99 -1.99 -1.32", "Bi -1.99 2.00 -1.31", "Bi -0.08 -3.91 1.27", "Bi 3.91 0.08 1.27", "Bi -3.91 -0.08 1.27", "Bi 0.08 3.91 1.27", "O -3.82 1.89 0.02", "O -1.89 3.82 0.01", "O 1.89 -3.82 0.01", "O 3.82 -1.89 0.01", "O -1.92 -3.85 -0.02", "O 1.92 3.85 -0.02", "O 3.86 1.92 -0.02", "O -3.85 -1.92 -0.02"]}, {"charge": 1, "method": "HSE06", "net_spin_μB": 1, "structure": "One Sb lies 0.37 Å inwards from a site of Bi, with 4 O at 2.05 Å. From it, that site's other neighbours are 4 Cl at 3.10, 3.12 and 3.17 (×2) Å.", "largest_moments_μB": ["Sb 0.38", "Cl 0.08", "O 0.08", "O 0.07", "O 0.07", "Cl 0.07", "O 0.07"], "Bader_charges_e": ["Sb +2.34"], "one_electron_levels_in_the_gap_eV": {"HSE06": ["0.28: up, filled, 39% on Cl, 28% on O, 24% on Sb, 8% on Bi", "1.55: down, empty, 37% on Sb, 30% on O, 29% on Cl, 5% on Bi"], "r²SCAN+rVV10 with spin–orbit coupling": ["0.23: filled", "0.86: empty"]}, "charge_correction_eV": 0.52, "nearest_atoms": ["Sb 0.00 0.00 0.84", "O 0.00 1.83 -0.07", "O -1.84 -0.01 -0.06", "O 1.84 -0.01 -0.06", "O 0.00 -1.85 -0.05", "Cl -1.84 1.82 2.55", "Cl 1.85 1.84 2.56", "Cl 1.86 -1.88 2.56", "Cl -1.87 -1.89 2.56", "Bi 1.97 1.96 -1.36", "Bi -1.97 1.97 -1.36", "Bi -1.97 -1.98 -1.36", "Bi 1.97 -1.98 -1.36", "Cl 0.00 -0.02 -2.72", "Bi 0.00 -3.84 1.25", "Bi 3.84 -0.01 1.25", "Bi -3.84 -0.01 1.25", "Bi 0.00 3.84 1.25", "O -1.90 3.82 -0.05", "O 1.91 3.82 -0.05", "O -3.83 1.89 -0.05", "O 3.83 1.89 -0.05", "O -3.83 -1.92 -0.05", "O 3.83 -1.92 -0.05", "O 1.91 -3.84 -0.05", "O -1.90 -3.84 -0.05"]}, {"charge": 0, "method": "HSE06", "net_spin_μB": 0, "structure": "One Sb lies 0.21 Å inwards from a site of Bi, with 4 O at 2.14 Å. From it, that site's other neighbours are 4 Cl at 3.26 Å.", "Bader_charges_e": ["Sb +2.00"], "one_electron_levels_in_the_gap_eV": {"HSE06": ["0.27: filled, 36% on Cl, 32% on O, 22% on Sb, 10% on Bi"], "r²SCAN+rVV10 with spin–orbit coupling": ["0.24 (×2): filled"]}, "nearest_atoms": ["Sb 0.00 0.00 1.05", "O 0.00 1.86 0.00", "O 1.87 0.00 0.00", "O -1.87 0.00 0.00", "O 0.00 -1.87 0.00", "Cl 2.01 2.00 2.65", "Cl -2.01 2.00 2.65", "Cl 2.01 -2.01 2.65", "Cl -2.01 -2.01 2.65", "Bi 1.94 1.94 -1.29", "Bi -1.94 1.94 -1.29", "Bi -1.94 -1.94 -1.29", "Bi 1.94 -1.94 -1.29", "Cl 0.00 -0.01 -2.68", "Bi 0.00 -3.83 1.27", "Bi 3.83 0.00 1.27", "Bi -3.83 0.00 1.27", "Bi 0.00 3.83 1.27", "O 1.91 3.84 -0.01", "O -1.91 3.84 -0.01", "O 3.84 1.91 -0.01", "O -3.84 1.91 -0.01", "O 3.84 -1.92 -0.01", "O 1.91 -3.85 -0.01", "O -3.84 -1.92 -0.01", "O -1.92 -3.85 -0.01"]}, {"charge": -2, "method": "HSE06", "net_spin_μB": 0, "structure": "One Cl lies 1.12 Å outwards and 0.96 Å sideways from a site of Cl, with 1 Bi at 2.60 Å. From it, that site's other neighbours are 3 Bi at 3.12, 3.98 and 4.16 Å and 4 O at 3.46, 4.07, 4.46 and 4.79 Å. One Bi lies 0.93 Å outwards and 0.90 Å sideways from a site of Bi, with 1 O at 2.23 Å, 1 Cl at 2.60 Å and 1 Bi at 3.02 Å. From it, that site's other neighbours are 3 O at 2.74, 3.54 and 3.64 Å and 3 Cl at 3.02, 3.32 and 3.81 Å. One Sb lies 0.35 Å inwards and 0.06 Å sideways from a site of Bi, with 4 O at 2.05, 2.07, 2.10 and 2.29 Å. From it, that site's other neighbours are 4 Cl at 3.32, 3.37 (×2) and 3.43 Å. Of the host's atoms, these have drawn apart: Bi–O from 2.30 to 2.79 Å and Bi–O from 2.30 to 3.03 Å.", "Bader_charges_e": ["Cl -0.66", "Bi +1.21", "Sb +1.99"], "one_electron_levels_in_the_gap_eV": {"HSE06": ["0.22: filled, 34% on Cl, 33% on O, 21% on Sb, 11% on Bi", "1.89: filled, 65% on Bi, 18% on Cl, 17% on O"], "r²SCAN+rVV10 with spin–orbit coupling": ["1.92 (×2): filled"]}, "charge_correction_eV": 2.2, "nearest_atoms": ["Cl -0.81 -0.26 -3.85", "Bi 1.18 -0.70 -2.25", "Sb -0.16 0.47 0.85", "O -0.21 -1.04 -0.54", "O -0.24 2.25 -0.21", "O 1.78 0.62 0.07", "O -2.24 0.49 -0.11", "O 1.69 -3.49 0.03", "O 3.78 -1.40 0.06", "Bi 1.63 2.20 -1.54", "Cl 3.84 0.61 -2.84", "Bi -2.30 -1.48 -1.39", "Cl -2.27 2.43 2.60", "Bi -2.27 2.46 -1.33", "Cl -2.29 -1.46 2.59", "Cl 1.79 -1.54 2.63", "Cl 3.72 -3.50 -2.70", "Cl 1.79 2.59 2.71", "Cl -0.38 -3.58 -2.76", "Bi 3.55 -3.23 1.19", "Cl -4.22 0.49 -2.75", "Bi 3.62 0.50 1.24", "Bi -0.14 -3.50 1.22", "Cl -0.19 4.21 -2.75", "Bi 1.75 -5.21 -1.30", "Bi -4.02 0.48 1.24", "Bi 5.53 -1.43 -1.22", "Bi -0.16 4.36 1.22", "O -2.15 -3.32 -0.09", "O -2.15 4.29 -0.08"], "next_states_found": [{"higher_by_eV": {"HSE06": 0.06}, "net_spin_μB": 0, "structure": "One Cl lies 0.95 Å outwards and 0.95 Å sideways from a site of Cl, with 1 Sb at 2.55 Å. From it, that site's other neighbours are 3 Bi at 3.01, 3.91 and 4.04 Å and 4 O at 3.34, 3.94, 4.44 and 4.63 Å. One Sb lies 0.70 Å outwards and 0.95 Å sideways from a site of Bi, with 1 O at 2.06 Å, 1 Cl at 2.55 Å and 1 Bi at 2.94 Å. From it, that site's other neighbours are 3 O at 2.54, 3.49 and 3.51 Å and 3 Cl at 3.15, 3.35 and 3.93 Å. Those two sites are 3.07 Å apart. Of the host's atoms, these have drawn apart: Bi–O from 2.30 to 2.82 Å and Bi–O from 2.30 to 2.91 Å."}, {"higher_by_eV": {"HSE06": 0.1}, "net_spin_μB": 0, "structure": "One Sb lies 0.21 Å outwards and 0.61 Å sideways from a site of Bi, with 2 O at 2.09 Å and 1 Bi at 2.93 Å. From it, that site's other neighbours are 2 O at 2.95 and 3.05 Å and 4 Cl at 3.04, 3.29, 3.41 and 3.73 Å. Of the host's atoms, these have drawn apart: Bi–Cl from 3.06 to 3.53 Å, Bi–O from 2.30 to 2.84 Å and Bi–O from 2.30 to 2.93 Å."}]}], "run_times": ["r²SCAN+rVV10 single point in our DFT code (54 atoms): 20 s on 4 vCPUs (AMD EPYC).", "r²SCAN+rVV10 rough relaxations of the search, up to eight in turn, in our DFT code, 14 runs (54 atoms): 42 to 1,684 s each on 4 vCPUs (AMD EPYC 9755).", "relaxations with a learned potential, and not DFT (54 atoms): 3 s on one shared H100.", "relaxations with the learned potential PET-MAD, and not DFT (54 atoms): 151 s on 16 vCPUs (AMD EPYC).", "r²SCAN+rVV10 single point in our DFT code, 6 runs (150 atoms): 66 to 217 s each on 16 vCPUs (AMD EPYC, AMD EPYC 9755, Intel Xeon 6975P-C).", "r²SCAN+rVV10 relaxation in our DFT code, 11 runs (150 atoms): 180 to 764 s each on 16 vCPUs (AMD EPYC 9755, Intel Xeon 6975P-C, Intel Xeon Platinum 8375C).", "HSE06 single point in our DFT code (150 atoms): 15 s on one H200.", "HSE06 relaxation in our DFT code, 11 runs (150 atoms): 15 to 45 s each on one H100.", "HSE06 search for a lower electronic state in our DFT code, 5 runs (150 atoms): 43 to 63 s each on one H100.", "r²SCAN+rVV10 search for a lower electronic state in our DFT code, 5 runs (150 atoms): 311 to 726 s each on 16 vCPUs (AMD EPYC 9755, Intel Xeon 6975P-C).", "screened hybrid single point in our DFT code (150 atoms): 45 s on one H200.", "screened hybrid single point with a search for a lower electronic state in our DFT code, 4 runs (150 atoms): 52 to 126 s each on one H100.", "rev-vdW-DF2 single point in our DFT code (150 atoms): 45 s on 16 vCPUs (AMD EPYC).", "rev-vdW-DF2 relaxation with a search for a lower electronic state in our DFT code, 4 runs (150 atoms): 149 to 525 s each on 16 vCPUs (AMD EPYC 9755, Intel Xeon 6975P-C).", "r²SCAN+rVV10 spin–orbit single point in our DFT code (150 atoms): 15 s on one H200.", "r²SCAN+rVV10 spin–orbit single point with a search for a lower electronic state in our DFT code, 4 runs (150 atoms): 16 to 42 s each on one H100."]}